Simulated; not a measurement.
{"formula": "BaTiO3", "space_group": "Pm-3m", "property": "orbital make-up of the electronic states", "method": {"name": "r²SCAN, with Löwdin's projections of the states", "program": "our DFT code", "known_error": "In our tests on 61 crystals, our DFT code and VASP agreed within 0.05 eV on a centre and 1 point on a share nine times in ten, but another choice of orbitals often changes a share by 10 to 60% of itself, and typically moves a centre by 0.1 eV, or by 0.3 for an early metal's d and 0.7 for a metal's p."}, "notes": ["Our DFT code projects the states on free atoms' orbitals, made orthogonal by Löwdin's method, and our own script averages over energy, so counts and shares are approximate.", "A shell's centre is the mean energy of the middle 80% of its filled states, over all its element's atoms, and its marks are the means around their 10% and 90% points. Its count includes its share of the bonds, so a formally empty shell has one too.", "What a shell has below the lowest energy that is counted, as in the 2s bands of N, O and F, is left out, so its count can be short.", "Energies are from the valence-band top, and states are counted down to −12 eV, or −17 for Ba 5p. A shell may have gaps between its marks, so its centre is a mean and needn't be a level. Weight in a distant band can pull a mark far out, and the centre too.", "The shares of the highest filled and the lowest empty state are means over any states that are degenerate with them. Those within 0.3 eV can differ, since a flatter band nearby can outweigh that state.", "The rest of the states lies in shells that aren't named, such as most elements' outer s, or in no orbital, as between the atoms. Most metals' empty p shells aren't projected on, so their neighbours' counts and shares take in part of that weight.", "The empty d shell of Ba is projected on for the shares, and not for the counts.", "The d shell of Ba is wide enough to take in part of the neighbours' states, so its weight in the filled states can be too high.", "These states are calculated without spin–orbit coupling, which would split Ba 5p.", "The remaining notes are on the crystal's structure and ground state.", "A measured crystal that otherwise matches it is reported with a distortion to a lower symmetry, which the calculated one lacks.", "The crystal lies 9 meV per atom above another structure of this formula, a measured one (COD 9016624) in space group R3m.", "A real form can lie above another if it is made at high pressure or temperature. DFT can also misrank two forms, as r²SCAN puts rutile above anatase, and hcp Co above bcc.", "The gap in r²SCAN is typically 20 to 30% too narrow, by our tests."], "structure": {"cell": {"a": 3.994}, "sites": [["Ba", "1a", 0, 0, 0], ["Ti", "1b", 0.5, 0.5, 0.5], ["O", "3c", 0, 0.5, 0.5]], "relaxed_in": "r²SCAN", "starting_structure": "a guess, made by putting other elements into a known structure and scaling its cell"}, "values": {"filled_shells": {"Ba 5p": {"electrons_per_atom": 5.9, "centre_eV": -9.98, "lower_mark_eV": -10.4, "upper_mark_eV": -7.9}, "Ti 3d": {"electrons_per_atom": 2.0, "centre_eV": -2.95, "lower_mark_eV": -4.2, "upper_mark_eV": -1.5}, "O 2p": {"electrons_per_atom": 5.1, "centre_eV": -1.99, "lower_mark_eV": -3.8, "upper_mark_eV": -0.5}}, "shares_within_0.3_eV_of_the_valence_band_top_percent": {"O 2p": 96, "Ba 5d": 2, "the rest": 2}, "shares_within_0.3_eV_of_the_conduction_band_bottom_percent": {"Ti 3d": 94, "O 2p": 3, "Ba 5d": 2}, "shares_of_the_highest_filled_state_percent": {"O 2p": 99, "the rest": 1}, "shares_of_the_lowest_empty_state_percent": {"Ti 3d": 96, "Ba 5d": 4}}, "ground_state": {"method": "r²SCAN", "program": "our DFT code", "energy_above_hull_meV_per_atom": 9, "magnetic_order": "none"}, "notes_on_the_results": {"notes": ["The highest energy at which Ba 5p holds most of the states is −9.59 eV, and the next band begins 5.05 eV above that.", "The remaining notes are on the crystal's structure and ground state.", "The crystal's relaxation began in space group I4/mcm with 10 atoms in the primitive cell, and ended within 0.03 Å of the higher symmetry of space group Pm-3m."]}, "run_times": {"this_property": ["Our DFT code, r²SCAN single point with density of states, 2 runs (5 atoms, 7×7×7 k-mesh, 14×14×14 k-mesh for the density of states): 5 to 7 s each on 4 vCPUs (AMD EPYC).", "Of these, the runs added for the analysis of the shells (methods run: r²SCAN) used 28 vCPU-seconds.", "Of these, the runs added for the analysis of the band edges (methods run: r²SCAN) used 20 vCPU-seconds.", "A calculation may also rest on runs that weren't added for it."]}}